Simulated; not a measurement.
{"formula": "SrMg2Cu", "space_group": "Cmcm", "property": "plasma frequency and Fermi velocity", "method": {"name": "r²SCAN", "program": "The DFT code and BoltzTraP2 26.3.1", "known_error": "In our tests on 28 metals, its plasma frequencies missed the measured ones by 13% in the median and were mostly too high, most of all in the magnets Fe and FeSn, at 1.7 and 2.6 times the measured."}, "notes": ["BoltzTraP2 interpolated the bands from 3258 irreducible k-points. The sums over the Fermi surface are at 300 K, without spin–orbit coupling. The plasma frequency is Drude's, unscreened. All electrons are taken to have one mean free path λ, which isn't calculated. Correlations that make electrons heavier are left out."], "structure": {"cell": {"a": 4.388, "b": 11.138, "c": 8.258}, "sites": [["Sr", "4c", 0, 0.0506, 0.25], ["Mg", "8f", 0, 0.3345, 0.0598], ["Cu", "4c", 0, 0.7698, 0.25]], "relaxed_in": "r²SCAN", "starting_structure": "a calculated one from the Alexandria database"}, "values": {"plasma_frequency_eV": 4.46, "rms_fermi_velocity_1e5_m_per_s": 5.95, "resistivity_times_mean_free_path_1e-16_ohm_m2": 16.1, "lowest_plasma_frequency_eV": 3.53, "highest_plasma_frequency_eV": 4.98, "resistivity_times_mean_free_path_along_best_axis_1e-16_ohm_m2": 12.9, "resistivity_times_mean_free_path_along_worst_axis_1e-16_ohm_m2": 23.7}, "ground_state": {"method": "r²SCAN", "program": "dft", "energy_above_hull_meV_per_atom": 25, "magnetic_order": "none"}, "notes_on_the_results": {"notes": ["The plasma frequency is 4.98 eV along a, 4.73 along c and 3.53 along b, with a root mean square of 4.46. On their own k-mesh, these sums have 0.54 states per eV and atom at the Fermi level.", "The resistivity times λ is 12.9 × 10⁻¹⁶ Ω m² along a, 14.9 along c and 23.7 along b, with a harmonic mean of 16.1."]}, "run_times": {"this_property": ["r²SCAN single point with band energies (8 atoms, 240 k-points, bands at 88 k-points): 23 s on 4 vCPUs (AMD EPYC).", "r²SCAN single point with band energies, 9 runs (8 atoms, 240 k-points): from 14 s (bands at 193 k-points) to 33 s (bands at 1,629 k-points) on 16 vCPUs (AMD EPYC), summing to 3.3 min.", "BoltzTraP2, band interpolation and Boltzmann transport, 4 runs (8 atoms, 6 bands): from 6 s (460 irreducible k-points) to 12 s (1,212 irreducible k-points) on 4 vCPUs (Intel Xeon), summing to 35 s.", "BoltzTraP2, band interpolation and Boltzmann transport (8 atoms, 6 bands, 3,258 irreducible k-points): 35 s on 32 vCPUs (Intel Xeon).", "Together these used 75 vCPU-minutes."]}}